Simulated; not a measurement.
{"formula": "Ca6Co(CN2)2N3", "space_group": "P2_12_12", "property": "band gap", "method": {"name": "HSE06, without phonons or spin–orbit coupling", "program": "dft", "known_error": "In our tests on 44 magnetic insulators of 3d metals, HSE06 missed the measured gap, mostly an edge of absorption, by 0.7 eV on average, and was usually too wide."}, "notes": ["Whether the gap is direct is judged in the zone of the magnetic cell, which is twice as large as the crystal's primitive cell and folds its bands.", "HSE06 can open a false gap in a magnetic chalcogenide, pnictide or intermetallic compound of V, Cr, Fe, Co or Ni that is really a metal, or make a real gap far too wide: in one of our tests three times the measured one.", "The remaining notes are on the crystal's structure and ground state.", "r²SCAN can choose the wrong magnetic order, or give one to a crystal that really has none."], "structure": {"cell": {"a": 9.373, "b": 13.94, "c": 3.589}, "sites": [["Ca", "4c", 0.0643, 0.3898, 0.4115], ["Ca", "4c", 0.1018, 0.8379, 0.0421], ["Ca", "4c", 0.2389, 0.5513, 0.9114], ["Co", "2a", 0, 0, 0.5593], ["C", "4c", 0.2112, 0.2175, 0.7186], ["N", "2b", 0, 0.5, 0.9116], ["N", "4c", 0.1136, 0.2571, 0.8879], ["N", "4c", 0.1725, 0.9408, 0.562], ["N", "4c", 0.1817, 0.6822, 0.4247]], "relaxed_in": "r²SCAN", "starting_structure": "a guess, made by putting other elements into another crystal's structure, and relaxing or resizing it with learned potentials"}, "values": {"band_gap_eV": 2.35, "gap_type": "direct", "least_direct_gap_eV": 2.35}, "ground_state": {"method": "r²SCAN", "program": "dft", "energy_above_hull_meV_per_atom": 0, "band_gap_eV": 1.18, "magnetic_order": "antiferromagnetic"}, "run_times": {"this_property": ["HSE06 single point with band energies (64 atoms, 4 k-points, bands at 6 k-points, spin-polarised): 2.9 min on 32 vCPUs (AMD EPYC)."]}}